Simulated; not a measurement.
{"formula": "Sr2Nb2O7", "space_group": "Cmc2_1", "property": "relaxed structure and ground state", "method": {"name": "B3LYP", "program": "dft", "in_general": "The crystal is relaxed with density functional theory in a plane-wave PAW code, using B3LYP, a hybrid functional that was fitted to molecules, with a fifth of exact exchange, with spin. DFT starts from a learned potential's guess (PET-MAD or PET-OMat) where that lies near the starting structure, and from the starting structure too where the guess goes far. A few collinear magnetic orders are tried wherever a moment survives, and the relaxation keeps the starting symmetry unless such an order lowers it. All this is at 0 K, for perfectly ordered crystals, without zero-point energy, spin–orbit coupling, a Hubbard U or long-range dispersion forces. Here r²SCAN relaxes each crystal first and searches its magnetic orders. B3LYP then relaxes it again on a coarser k-mesh, and its energy is corrected to the usual mesh by the change that r²SCAN shows between the two. In HSE06, where we tested it, that leaves an error of about 2 meV per atom in an insulator, and up to 20 in a metal. Where both functionals give a crystal no moments and a gap of over 0.15 eV, and r²SCAN shows that the coarser mesh displaces its structure, that is corrected in the same way."}, "structure": {"cell": {"a": 3.965, "b": 27.374, "c": 5.797}, "sites": [["Sr", "4a", 0, 0.0509, 0], ["Sr", "4a", 0, 0.2106, 0.4454], ["Nb", "4a", 0, 0.3398, 0.4744], ["Nb", "4a", 0, 0.4421, 1.0027], ["O", "4a", 0, 0.0484, 0.5355], ["O", "4a", 0, 0.1499, 0.007], ["O", "4a", 0, 0.2881, 0.6878], ["O", "4a", 0, 0.3009, 0.2184], ["O", "4a", 0, 0.3919, 0.7964], ["O", "4a", 0, 0.4069, 0.3041], ["O", "4a", 0, 0.4928, 0.766]], "relaxed_in": "B3LYP", "starting_structure": "a measured one from the Crystallography Open Database", "before_relaxation": {"space_group": "Cmc2_1", "cell": {"a": 3.933, "b": 26.726, "c": 5.683}, "sites": [["Sr", "4a", 0, 0.0516, 0], ["Sr", "4a", 0, 0.2059, 0.437], ["Nb", "4a", 0, 0.3381, 0.4685], ["Nb", "4a", 0, 0.4423, 0.9971], ["O", "4a", 0, 0.05, 0.5283], ["O", "4a", 0, 0.15, 0.0103], ["O", "4a", 0, 0.287, 0.6873], ["O", "4a", 0, 0.299, 0.2033], ["O", "4a", 0, 0.387, 0.8023], ["O", "4a", 0, 0.408, 0.2983], ["O", "4a", 0, 0.493, 0.7493]]}}, "values": {"volume_Å3_per_atom": 14.3, "density_g_per_cm3": 4.99, "formation_energy_eV_per_atom": -3.228, "band_gap_eV": 4.56, "least_direct_gap_eV": 4.76, "magnetic_order": "none"}, "measured": ["Measured at an unlisted temperature: a = 3.933 Å, b = 26.726 Å and c = 5.683 Å (Ishizawa et al., Acta Crystallographica B 31, 1912, 1975; COD 2106522). The relaxed volume is 5.3% larger. In the measured cell, the relaxed fractional coordinates put every atom within 0.15 Å of its measured place."], "notes_on_the_results": {"notes": ["Relaxed Sr₂Nb₂O₇: space group Cmc2_1, 22 atoms in the primitive cell, 14.30 Å³ per atom, 4.99 g/cm³", "Neighbours: Sr1 has 12 O at 2.56 to 3.10 Å [SrO₁₂ cuboctahedron]. Sr2 has 7 O at 2.48 to 3.04 Å [2 more O at 3.54 Å]. Nb1 and Nb2 have 6 O (5 at 1.82 to 2.09 and 1 at 2.35 Å) [NbO₆ octahedron, uneven bonds, angles 78 to 102°]. O1 has 2 Nb at 2.01 Å (161° apart) and 3 Sr (1 at 2.69, 1 at 2.73 and 1 at 3.10 Å). O2 has 2 Nb at 2.01 Å (160° apart) and 2 Sr at 2.71 and 3.04 Å. O3 and O4 have 1 Nb at 1.83 to 1.88 Å and 3 Sr at 2.48 to 2.80 Å. O5 has 2 Nb at 1.82 and 2.35 Å (168° apart) and 2 Sr at 3.05 Å. O6 has 2 Nb at 1.99 and 2.09 Å (147° apart) and 2 Sr at 2.56 Å. O7 has 2 Nb at 1.95 and 2.35 Å (176° apart) and 4 Sr (2 at 2.78 and 2 at 2.88 Å). The shortest Sr–Nb distance is 3.50 Å, Nb–Nb 3.91 Å and Sr–Sr 3.97 Å.", "Formation energy: −3.228 eV per atom, from fcc Sr (space group Fm-3m), bcc Nb (space group Im-3m) and O₂ molecules.", "Magnetism: no moments.", "r²SCAN had relaxed the crystal to 13.88 Å³ per atom.", "Band gap (B3LYP): 4.56 eV, indirect, from the zone-boundary point k = (0.5, 0.5, 0) to Γ. The least direct gap is 4.76 eV, at Γ. On this structure r²SCAN's gap is 3.21 eV, and its least direct gap is 3.40 eV. Here k is in the reciprocal axes of the conventional cell."]}, "run_times": {"this_calculation": ["r²SCAN single point, 3 runs (22 atoms): from 15 s (15 k-points) to 28 s (160 k-points) on 4 vCPUs (AMD EPYC), summing to 61 s.", "r²SCAN single point (22 atoms, 160 k-points): 10 s on 16 vCPUs (AMD EPYC).", "r²SCAN relaxation (22 atoms, 40 k-points, 8 steps): 25 s on 4 vCPUs (AMD EPYC 9R45).", "B3LYP relaxation (22 atoms, 15 k-points, 8 steps): 53 s on 16 vCPUs (AMD EPYC).", "r²SCAN single point with band energies (22 atoms, 40 k-points, bands at 62 k-points): 10 s on 16 vCPUs (AMD EPYC).", "r²SCAN single point with band energies (22 atoms, 40 k-points, bands at 9 k-points): 41 s on 4 vCPUs (AMD EPYC).", "B3LYP single point with band energies (22 atoms, 36 k-points, bands at 1 k-point): 30 s on 16 vCPUs (AMD EPYC).", "Together these used 36 vCPU-minutes."]}}